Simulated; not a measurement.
{"formula": "EuSnBr4", "space_group": "R-3m", "property": "Mössbauer parameters", "of": {"nucleus": "119Sn"}, "method": {"name": "r²SCAN+rVV10", "program": "dft", "known_error": "In our tests its isomer shifts missed 27 measured ones by 0.12 mm/s on average, and its splittings were typically a quarter off, and too large for tin(II)."}, "notes": ["The parameters are for atoms at rest. Velocities are for the γ ray of 23.87 keV. The splitting has the sign of eQVzz, for the excited level's tabulated quadrupole moment Q of −132 mb (Stone, IAEA, INDC(NDS)-0833, 2021). A site's number counts its element's sites in the structure's order.", "The hyperfine field rests on the calculated magnetic order, leaves out its orbital and dipolar parts, and isn't given as a value. At Sb in Pd₂MnSb it was 15% too large (Phys. Rev. C 13, OSTI 7362589).", "The isomer shift is against CaSnO₃ or SnO₂, from the density at the nucleus by a straight line that is fitted to the measured shifts of 27 sites. How well it ranks similar crystals hasn't been tested.", "Spin–orbit coupling is left out, which can move the gradients at and beside Eu and Sn. In our tests it moved some heavy elements' by next to nothing, and Bi's in Bi₂Se₃ by over half.", "The gradients are those of the magnetic state, whose order, uneven filling of the orbitals or slight distortion can give a site a gradient or an asymmetry that the structure's symmetry forbids.", "The remaining notes are on the crystal's structure and ground state.", "r²SCAN can make the volume of a compound of divalent Eu 5% too small."], "caution": "The crystal's structure or ground state is in some doubt; see the notes after the results.", "values": {"sites": {"Sn1": {"isomer_shift_mm_per_s": 4.26, "quadrupole_splitting_mm_per_s": -0.13, "Vzz_1e21_V_per_m2": 1.6, "asymmetry": 0, "Vzz_axis": "along c", "contact_hyperfine_field_T": null}, "Sn2": {"isomer_shift_mm_per_s": 4.26, "quadrupole_splitting_mm_per_s": -0.17, "Vzz_1e21_V_per_m2": 2.02, "asymmetry": 0, "Vzz_axis": "along c", "contact_hyperfine_field_T": null}}, "mean_isomer_shift_mm_per_s": 4.26}, "structure": {"cell": {"a": 4.389, "c": 74.57}, "sites": [["Eu", "6c", 0, 0, 0.0835], ["Sn", "3a", 0, 0, 0], ["Sn", "3b", 0, 0, 0.5], ["Br", "6c", 0, 0, 0.1883], ["Br", "6c", 0, 0, 0.2715], ["Br", "6c", 0, 0, 0.355], ["Br", "6c", 0, 0, 0.4385]], "relaxed_in": "r²SCAN+rVV10", "starting_structure": "a calculated one, made by putting other elements into a structure from the Materials Project or the Crystallography Open Database and relaxing it with the learned potential PET-OMat"}, "ground_state": {"method": "r²SCAN+rVV10", "program": "dft", "energy_above_hull_meV_per_atom": 60, "magnetic_order": "ferromagnetic", "kind_of_order_is_decided_in_this_method": false}, "notes_on_the_results": {"notes": ["At Sn1 the calculation gives a contact hyperfine field of −0.2 T, counted as positive along the crystal's net spin moment.", "At Sn2 the calculation gives a contact hyperfine field of −0.2 T, counted as positive along the crystal's net spin moment.", "By Löwdin's projections, Sn1's valence shell holds 1.98 s and 1.42 p electrons, of which the p orbital along the axis of Vzz holds 0.45 electrons, and the two across it 0.48 each on average; Sn2's valence shell holds 1.98 s and 1.42 p electrons, of which the p orbital along the axis of Vzz holds 0.45 electrons, and the two across it 0.48 each on average. These counts move charge from anions to cations, so they compare only between sites with like neighbours, and to about 0.03 electron. In our tests an imbalance of under 0.2 electron followed the gradient poorly. In a few test crystals an s electron was worth about +3.6 mm/s of shift, and a p electron −0.4.", "The remaining notes are on the crystal's structure and ground state.", "Another structure of this formula, one from Alexandria in space group P2/m, lies 5 meV per atom below the crystal.", "The magnetic order is undecided, since the lowest states are too close to rank with confidence.", "r²SCAN puts europium's filled 4f states too high, which often closes a gap, and then makes its magnetic order unreliable. In that functional the crystal's electrons nearly fill whole bands, so the real one may well be a semiconductor.", "Spin–orbit coupling takes the ground state's density of states at the Fermi level from 0.17 to 0.83 per eV per atom. So large a change may come from a sharp peak, and is then unreliable.", "r²SCAN+rVV10 can choose the wrong magnetic order in a metal."]}, "run_times": {"this_property": ["r²SCAN+rVV10 single point with electric field gradients, 2 runs (12 atoms, spin-polarised): 50 s (242 k-points) and 60 s (529 k-points) on 16 vCPUs.", "r²SCAN+rVV10 single point (12 atoms, 242 k-points, spin-polarised): 40 s on 16 vCPUs (AMD EPYC).", "Together these used 40 vCPU-minutes."]}}